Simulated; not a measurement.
{"material": "amorphous SiO₂/largely crystalline HfO₂ with an oxide layer of 50% Sr and 50% Zr", "family": "dipole layers between amorphous silica and largely crystalline hafnia", "design": {"dopant": "Zr", "codopant": "Sr", "share": 50}, "added_cations_1e14_per_cm2": {"Sr": 3.63, "Zr": 3.63}, "method": "Learned potentials made this structure. NEP89 quenched the two films, and PET-MAD relaxed them, and then, with every mass set to 25 u, melted the middle of the stack at 5000 K, held it at 3200 K for 4.5 ps, cooled it to 1400 K in 9 ps and then to 100 K, and relaxed it. r²SCAN at 500 eV (PAW, Γ point, dipole correction) then relaxed it for up to 12 steps, towards 0.12 eV/Å. Atoms tagged 0 stayed where the potentials put them, and those tagged 2 moved as one body. The undoped stacks' and crystalline oxides' values were calculated beforehand in the DFT code, with the same PAW files. A threshold shift is the vacuum step of a blank, which is the same stack with a layer of HfO₂, less this stack's.", "check_against_measurements": "This method missed its check: for six elements, differences between mean shifts were 0.32 V off, where 0.25 was allowed and predicting no change gives 0.44. That supports a large change's direction, and not its size. The other quantities are unchecked. Measured with Sr alone, in other stacks: the most negative of five caps of unknown dose (Kirsch et al., Applied Physics Letters, 2008), whose shifts were 0.25 to 0.6 V in size (Sivasubramani et al., VLSI Symposium 2007). No measured shift was compared for Zr.", "limits": "There is no silicon channel, gate metal or fixed charge, and the layer was put at the interface by hand. The potentials have no explicit long-range electrostatics. PET-MAD's energies favour large dipoles more than r²SCAN's do, so it probably exaggerates differences between layers. The slab's free faces can set its gap. The melt's height is fixed by an assumed volume for each oxide, which the added thickness mostly repeats.", "note": "This is one small glass. Its step scatters from glass to glass by 0.6 to 1.2 V, depending on the layer, so only the mean of many is a prediction. A state's shares are as the DFT code divides it among the atoms, and another division would give other shares.", "zero_of_the_shifts": "The blank only adds HfO₂ to HfO₂, which should shift nothing, yet its vacuum step lies 0.26 ± 0.05 V from that of the stack with no layer, for an unknown cause. So the zero of these shifts is unsure by about that much, and those from the blank were mostly more negative than the measured ones.", "threshold_shift_of_all_cells_V": {"mean": -0.602, "standard_error": 0.078, "cells": 128, "mean_from_the_stack_with_no_layer": -0.338}, "r2SCAN": {"vacuum_step_hafnia_less_silica_eV": -2.147, "slab_gap_eV": 3.309, "highest_filled_state_shares": {"Si": 0.05, "O": 0.94, "Hf": 0.0, "Sr": 0.01, "Zr": 0.0}, "lowest_empty_state_shares": {"Si": 0.0, "O": 0.4, "Hf": 0.58, "Sr": 0.0, "Zr": 0.02}, "threshold_shift_V": 0.531, "largest_force_left_eV_per_angstrom": 0.114, "dopants": {"Sr": {"effective_coordination_number": 4.71, "oxygen_bond_angstrom": 2.469, "share_of_its_oxygens_on_Si": 0.53, "share_of_its_oxygens_on_Hf": 0.47}, "Zr": {"effective_coordination_number": 4.72, "oxygen_bond_angstrom": 2.033, "share_of_its_oxygens_on_Si": 0.22, "share_of_its_oxygens_on_Hf": 0.61}}, "Si_O_Si_bridges": 43, "oxygens_on_one_Si": 10, "O_O_bonds": 0}, "structure_from_the_learned_potentials": {"cell_angstrom": [10.5, 10.5, 29.0], "elements": "Si O Si O O O O O O Si O O O O Si Si O Si O Si O O O O Si O Si Si O O Si O O Si Si Si O O O Si O Si O O O Si Si Si Si O O O O O O O O O O O Si Si O O Si O O Si O O O O Hf O O O O O O O O O O O Hf Hf Hf O Hf O O O O O Hf Hf O O Hf O Hf O O O Hf O O O O Hf Hf O O Hf O O O O Hf Hf O O Hf Hf O O Hf O O Hf O O O Hf Hf O O O Hf O Hf O Hf O Sr Sr O Sr Sr O O O O Zr O Zr Zr O Zr O O O O O", "tags": "11101010110010101110000110000110000010011010110111100110111000100001110011112122211211121222111221212222121122212221211121121112211112211221222211111111111111111111", "positions_angstrom": [[3.378, 9.314, 11.453], [10.49, 1.009, 10.275], [1.801, 9.469, 15.522], [9.895, 1.526, 6.08], [6.256, 3.031, 12.194], [2.95, 8.216, 5.357], [0.335, 10.186, 15.427], [3.954, 6.67, 8.782], [8.823, 2.102, 12.095], [10.153, 1.229, 11.861], [7.539, 0.433, 5.311], [5.524, 9.154, 5.282], [2.186, 8.194, 11.39], [8.316, 4.594, 7.723], [6.002, 8.309, 13.077], [4.426, 3.384, 8.605], [4.981, 5.203, 11.25], [7.262, 4.412, 8.924], [2.11, 2.409, 10.243], [0.412, 2.685, 6.622], [1.203, 8.597, 7.269], [1.874, 0.763, 8.247], [1.94, 2.366, 6.206], [7.225, 5.772, 9.838], [6.04, 6.377, 10.76], [10.326, 4.081, 6.058], [7.068, 9.426, 5.753], [8.041, 10.284, 8.352], [0.317, 2.795, 8.251], [5.741, 7.739, 9.898], [2.466, 1.899, 11.742], [9.375, 7.399, 7.303], [2.1, 6.208, 6.852], [9.219, 7.242, 5.685], [4.06, 9.236, 6.012], [2.875, 1.327, 7.057], [9.898, 10.304, 12.58], [3.12, 4.274, 8.277], [8.546, 5.795, 5.36], [7.808, 3.32, 11.655], [7.738, 10.034, 9.866], [1.636, 7.568, 6.079], [6.596, 7.099, 12.109], [5.764, 4.244, 8.252], [7.688, 3.284, 10.005], [4.888, 3.563, 11.54], [8.265, 1.59, 6.188], [4.476, 8.198, 8.989], [1.072, 7.229, 10.637], [4.662, 2.871, 10.107], [5.739, 7.622, 14.5], [0.289, 7.352, 5.152], [3.415, 0.221, 6.013], [0.109, 6.672, 11.754], [3.81, 9.353, 9.901], [9.588, 9.929, 8.016], [8.343, 4.652, 12.294], [3.556, 2.979, 12.383], [7.263, 9.318, 13.221], [7.849, 1.303, 7.767], [10.303, 8.498, 8.066], [2.657, 5.803, 8.326], [1.639, 6.108, 9.573], [7.112, 9.356, 7.385], [8.732, 4.411, 6.179], [4.313, 8.902, 7.563], [8.168, 8.371, 5.151], [1.021, 1.724, 9.244], [2.934, 0.343, 11.842], [0.098, 8.158, 9.634], [4.19, 2.051, 7.703], [7.878, 3.098, 5.686], [2.604, 7.471, 19.843], [6.28, 0.852, 18.149], [0.686, 0.721, 20.163], [5.947, 6.008, 18.267], [0.756, 4.309, 23.848], [7.837, 0.767, 20.179], [4.257, 4.309, 23.848], [0.757, 9.558, 23.848], [9.509, 1.9, 21.839], [2.46, 3.629, 17.972], [0.786, 3.304, 19.968], [7.757, 9.557, 23.848], [6.053, 7.456, 19.713], [4.213, 4.748, 18.474], [5.932, 2.136, 19.67], [4.258, 9.557, 23.848], [2.609, 6.833, 16.268], [6.008, 9.875, 22.028], [6.006, 1.902, 21.839], [9.508, 9.874, 22.028], [7.747, 6.114, 20.183], [1.684, 8.783, 17.119], [9.502, 2.197, 19.758], [2.506, 8.407, 23.419], [4.254, 7.117, 23.786], [4.229, 6.001, 20.179], [9.508, 3.158, 23.421], [9.72, 3.45, 18.012], [4.258, 5.742, 22.318], [7.76, 4.308, 23.849], [7.76, 7.116, 23.789], [4.259, 1.868, 23.795], [9.426, 7.366, 19.806], [2.507, 4.626, 22.03], [6.473, 8.543, 17.781], [2.119, 0.923, 18.038], [9.508, 4.622, 22.026], [6.008, 3.157, 23.422], [9.508, 8.406, 23.42], [9.431, 8.674, 17.935], [0.758, 7.116, 23.792], [4.259, 0.495, 22.323], [2.502, 7.153, 21.835], [4.142, 3.324, 19.929], [0.758, 1.867, 23.794], [2.451, 6.208, 18.272], [7.641, 4.59, 18.029], [0.768, 4.773, 18.533], [2.509, 1.905, 21.84], [4.256, 8.51, 19.619], [0.641, 10.075, 18.39], [2.508, 3.159, 23.423], [0.847, 8.557, 19.723], [0.741, 6.014, 20.2], [2.513, 2.096, 19.695], [6.009, 4.625, 22.03], [6.008, 7.15, 21.836], [7.743, 10.044, 18.453], [8.22, 0.46, 15.699], [0.006, 2.93, 15.202], [9.477, 0.843, 18.114], [7.759, 0.492, 22.321], [0.757, 5.744, 22.319], [2.973, 0.05, 15.462], [7.771, 3.291, 19.688], [7.758, 1.866, 23.79], [0.759, 0.495, 22.322], [9.504, 5.967, 18.345], [7.76, 5.742, 22.319], [9.511, 7.15, 21.837], [6.008, 8.407, 23.418], [2.509, 9.878, 22.031], [10.12, 5.2, 13.532], [4.277, 10.134, 17.653], [4.121, 8.009, 16.729], [8.616, 8.38, 11.182], [2.227, 2.276, 15.718], [9.309, 7.85, 14.703], [4.218, 0.851, 20.106], [4.61, 8.885, 12.434], [5.8, 3.545, 18.122], [9.124, 2.223, 16.299], [2.026, 8.045, 14.754], [8.99, 9.79, 14.326], [9.558, 7.13, 16.519], [0.68, 5.897, 16.314], [5.782, 7.011, 16.355], [7.793, 6.232, 16.46], [1.01, 1.973, 12.522], [7.774, 8.647, 19.968], [7.734, 3.559, 16.354], [4.168, 5.49, 16.295]]}, "structure_after_r2SCAN": {"cell_angstrom": [10.5, 10.5, 29.0], "elements": "Si O Si O O O O O O Si O O O O Si Si O Si O Si O O O O Si O Si Si O O Si O O Si Si Si O O O Si O Si O O O Si Si Si Si O O O O O O O O O O O Si Si O O Si O O Si O O O O Hf O O O O O O O O O O O Hf Hf Hf O Hf O O O O O Hf Hf O O Hf O Hf O O O Hf O O O O Hf Hf O O Hf O O O O Hf Hf O O Hf Hf O O Hf O O Hf O O O Hf Hf O O O Hf O Hf O Hf O Sr Sr O Sr Sr O O O O Zr O Zr Zr O Zr O O O O O", "tags": "11101010110010101110000110000110000010011010110111100110111000100001110011112122211211121222111221212222121122212221211121121112211112211221222211111111111111111111", "positions_angstrom": [[3.196, 9.301, 11.404], [10.466, 1.005, 10.283], [1.166, 9.671, 15.537], [9.895, 1.526, 6.08], [6.176, 2.945, 12.186], [2.95, 8.216, 5.357], [-0.256, 10.494, 15.57], [3.954, 6.67, 8.782], [8.777, 2.162, 12.08], [10.081, 1.248, 11.851], [7.539, 0.433, 5.311], [5.524, 9.154, 5.282], [2.016, 8.184, 11.398], [8.316, 4.594, 7.723], [5.799, 8.363, 13.023], [4.426, 3.384, 8.605], [4.944, 5.171, 11.259], [7.248, 4.447, 8.919], [2.039, 2.439, 10.265], [0.412, 2.685, 6.622], [1.203, 8.597, 7.269], [1.874, 0.763, 8.247], [1.94, 2.366, 6.206], [7.168, 5.812, 9.834], [5.98, 6.378, 10.784], [10.326, 4.081, 6.058], [7.068, 9.426, 5.753], [8.041, 10.284, 8.352], [0.317, 2.795, 8.251], [5.674, 7.773, 9.958], [2.384, 1.903, 11.75], [9.375, 7.399, 7.303], [2.1, 6.208, 6.852], [9.219, 7.242, 5.685], [4.06, 9.236, 6.012], [2.875, 1.327, 7.057], [9.746, 10.354, 12.599], [3.12, 4.274, 8.277], [8.546, 5.795, 5.36], [7.704, 3.33, 11.651], [7.733, 10.045, 9.866], [1.636, 7.568, 6.079], [6.463, 7.104, 12.171], [5.764, 4.244, 8.252], [7.647, 3.319, 10.008], [4.823, 3.531, 11.542], [8.265, 1.59, 6.188], [4.436, 8.204, 8.994], [0.97, 7.177, 10.619], [4.62, 2.855, 10.103], [5.508, 7.82, 14.501], [0.289, 7.352, 5.152], [3.415, 0.221, 6.013], [-0.015, 6.59, 11.705], [3.66, 9.315, 9.867], [9.588, 9.929, 8.016], [8.099, 4.691, 12.322], [3.488, 2.964, 12.376], [6.967, 9.48, 13.031], [7.849, 1.303, 7.767], [10.303, 8.498, 8.066], [2.657, 5.803, 8.326], [1.619, 6.104, 9.56], [7.112, 9.356, 7.385], [8.732, 4.411, 6.179], [4.313, 8.902, 7.563], [8.168, 8.371, 5.151], [1.003, 1.718, 9.241], [2.798, 0.335, 11.802], [0.025, 8.129, 9.629], [4.19, 2.051, 7.703], [7.878, 3.098, 5.686], [1.859, 7.707, 19.788], [5.566, 1.06, 18.104], [-0.052, 0.955, 20.09], [5.227, 6.222, 18.219], [0.023, 4.57, 23.798], [7.112, 1.001, 20.134], [3.524, 4.57, 23.798], [0.024, 9.819, 23.799], [8.776, 2.161, 21.789], [1.746, 3.846, 17.953], [0.055, 3.538, 19.929], [7.024, 9.818, 23.798], [5.331, 7.676, 19.656], [3.494, 4.967, 18.444], [5.212, 2.358, 19.621], [3.526, 9.818, 23.798], [1.919, 7.039, 16.231], [5.275, 10.136, 21.979], [5.273, 2.163, 21.789], [8.776, 10.135, 21.978], [7.023, 6.354, 20.13], [1.072, 8.985, 17.134], [8.781, 2.42, 19.696], [1.774, 8.668, 23.369], [3.521, 7.378, 23.736], [3.5, 6.237, 20.136], [8.775, 3.419, 23.371], [9.001, 3.673, 17.958], [3.525, 6.003, 22.268], [7.027, 4.569, 23.799], [7.027, 7.377, 23.739], [3.526, 2.129, 23.745], [8.712, 7.61, 19.753], [1.774, 4.888, 21.98], [5.76, 8.741, 17.755], [1.417, 1.146, 17.982], [8.775, 4.883, 21.976], [5.275, 3.418, 23.372], [8.775, 8.668, 23.37], [8.708, 8.89, 17.877], [0.025, 7.377, 23.742], [3.526, 0.756, 22.273], [1.769, 7.414, 21.785], [3.423, 3.555, 19.895], [0.025, 2.128, 23.744], [1.751, 6.436, 18.216], [6.927, 4.788, 17.975], [0.053, 4.989, 18.49], [1.776, 2.166, 21.79], [3.522, 8.719, 19.527], [-0.075, 10.314, 18.3], [1.775, 3.42, 23.373], [0.115, 8.802, 19.66], [0.044, 6.256, 20.153], [1.789, 2.332, 19.635], [5.276, 4.886, 21.98], [5.276, 7.412, 21.787], [7.023, 10.256, 18.432], [7.603, 0.734, 15.499], [-0.664, 3.154, 15.125], [8.728, 1.059, 18.042], [7.026, 0.753, 22.271], [0.024, 6.005, 22.269], [2.365, 0.209, 15.415], [7.053, 3.514, 19.645], [7.025, 2.127, 23.741], [0.026, 0.756, 22.272], [8.816, 6.196, 18.322], [7.027, 6.003, 22.269], [8.778, 7.411, 21.787], [5.275, 8.668, 23.368], [1.776, 10.14, 21.981], [9.816, 5.32, 13.579], [3.574, 10.321, 17.604], [3.462, 8.246, 16.498], [8.529, 8.378, 11.188], [1.522, 2.376, 15.595], [8.745, 8.141, 14.706], [3.489, 1.083, 20.061], [4.391, 8.838, 12.388], [5.083, 3.764, 18.094], [8.428, 2.446, 16.212], [1.266, 8.258, 14.74], [8.529, 10.062, 14.226], [8.846, 7.315, 16.47], [-0.018, 6.08, 16.263], [5.11, 7.203, 16.301], [7.115, 6.396, 16.444], [0.935, 1.975, 12.567], [7.047, 8.882, 19.945], [6.997, 3.736, 16.323], [3.47, 5.706, 16.246]]}, "run_times": ["melt and quench of 2 cells with the learned potential PET-MAD, 64 runs (164 atoms): 3,184 to 4,962 s each on 4 vCPUs (AMD EPYC, Intel Xeon).", "r²SCAN relaxation, 128 runs (164 atoms): 120 to 1,260 s each on 16 vCPUs (AMD EPYC, Intel Xeon).", "HSE06 single point, 4 runs (164 atoms): 461 to 1,024 s each on 16 vCPUs (AMD EPYC, Intel Xeon)."]}